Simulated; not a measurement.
{"formula": "Sc2TiZn3", "space_group": "P4/mmm", "property": "altermagnetism and spin splitting", "method": {"name": "r²SCAN", "program": "dft", "known_error": "Its classing of a given order agreed with a second analysis for all 137 antiferromagnets in our tests, so it is as sure as the calculated order and structure."}, "notes": ["In the calculated order, spins are opposed in half of the Ti–Ti pairs at 3.30 Å and in all at 4.67 Å. The real crystal's pattern can be another.", "The remaining notes are on the crystal's structure and ground state.", "r²SCAN can give a metal moments that are too large, or that the real one lacks, and can choose the wrong order."], "caution": "The crystal's structure or ground state is in some doubt; see the notes after the results.", "structure": {"cell": {"a": 3.3, "c": 9.598}, "sites": [["Sc", "2g", 0, 0, 0.3244], ["Ti", "1a", 0, 0, 0], ["Zn", "1d", 0.5, 0.5, 0.5], ["Zn", "2h", 0.5, 0.5, 0.1507]], "relaxed_in": "r²SCAN", "starting_structure": "a calculated one from the Alexandria database"}, "values": {"is_altermagnet": false, "largest_spin_moment_within_a_sphere_μB": 0.81}, "ground_state": {"method": "r²SCAN", "program": "dft", "energy_above_hull_meV_per_atom": 21, "magnetic_order": "antiferromagnetic"}, "notes_on_the_results": {"notes": ["It isn't an altermagnet, since a translation takes one spin's atoms to the other's, which makes the two spins' bands the same at every k-point. None of the orders that were searched is one.", "The remaining notes are on the crystal's structure and ground state.", "In its magnetic order, a distortion strains the crystal by up to 0.2%, which is averaged out in the structure that is given."]}}